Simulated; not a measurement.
{"formula": "Fe6CoIr", "space_group": "Cmmm", "property": "relaxed structure and formation energy", "method": {"name": "r²SCAN", "program": "dft", "known_error": "On magnetic metals in our tests, it missed measured formation enthalpies by 0.08 eV per atom and volumes by 2% on average. Its competing phases and elements may have used any of our builds. Put on one zero, their energies agreed within 0.13 meV per atom in nine of ten, but about one magnetic run in fifty ended in another state."}, "notes": ["A learned potential took the relaxation's first steps, and DFT finished it. No distortion of lower symmetry was looked for, except any that an order of spins or orbitals brings, so the crystal may be unstable against one.", "The values with spin–orbit coupling rest on a further run, with no atom moved and the spins started along c. All the others leave it out.", "The hull is built from a list of measured and predicted phases of these elements, in the same method. Most of those were relaxed by a learned potential and then loosely by DFT, which in a few left the potential's cell as it was.", "In our tests the cohesive energies of 22 transition metals missed by 0.4 eV per atom on average, and a compound carries its elements' errors in proportion.", "The states at the Fermi level are averaged over about 0.1 eV.", "A label such as Fe1 counts that element's sites, in the structure's order.", "The formation energy is relative to ferromagnetic bcc Fe, ferromagnetic fcc Co (lower in r²SCAN than its usual form) and fcc Ir.", "Our list of phases has no other structure of this formula, so none was compared.", "r²SCAN puts the magnetic metals Cr, Fe and Co too low in energy beside many of their compounds, so one that has been made can seem unstable, most of all where that element is among its competing phases. In our tests, the formation energies of CoSb, Co₂P, Zr₂Co, HfCo₂, FeGe, FeSi and Cr₃Si lay about 0.1 to 0.2 eV per atom above measured ones, but those of Pt's alloys with Cr or Fe (CrPt₃, FePt, FePt₃ and Fe₃Pt) lay about as far below.", "The magnetic orders were compared without spin–orbit coupling, which is strong on Ir, and can change which is lowest.", "r²SCAN can give a metal moments that are too large, or that the real one lacks, and can choose the wrong order."], "structure": {"cell": {"a": 5.774, "b": 8.211, "c": 4.094}, "sites": [["Fe", "4e", 0.25, 0.25, 0], ["Fe", "4h", 0.2388, 0, 0.5], ["Fe", "4j", 0, 0.2521, 0.5], ["Co", "2a", 0, 0, 0], ["Ir", "2b", 0.5, 0, 0]], "relaxed_in": "r²SCAN", "before_relaxation": {"source": "a calculated one from the Alexandria database", "space_group": "Cmmm", "cell": {"a": 5.789, "b": 8.247, "c": 4.104}, "sites": [["Fe", "4e", 0.25, 0.25, 0], ["Fe", "4h", 0.2389, 0, 0.5], ["Fe", "4j", 0, 0.252, 0.5], ["Co", "2a", 0, 0, 0], ["Ir", "2b", 0.5, 0, 0]]}}, "values": {"formation_energy_eV_per_atom": -0.146, "energy_above_hull_meV_per_atom": 4, "cohesive_energy_eV_per_atom": 5.13, "band_gap_eV": 0.0, "states_at_fermi_level_per_eV_per_atom": 0.3, "unenhanced_sommerfeld_coefficient_mJ_per_K2_per_mol_of_atoms": 0.72, "density_g_per_cm3": 10.03, "volume_Å3_per_atom": 12.13, "magnetic_order": "ferromagnetic", "kind_of_order_is_decided_in_this_method": true, "net_moment_μB_per_formula_unit": 19.33, "formation_energy_with_spin_orbit_eV_per_atom": -0.146, "band_gap_with_spin_orbit_eV": 0.0, "states_at_fermi_level_with_spin_orbit_per_eV_per_atom": 0.32, "dimensions_of_bonding": 3, "is_polar": false, "nearest_neighbours_Å": {"Fe–Co": 2.47, "Fe–Fe": 2.49, "Fe–Ir": 2.51}, "neighbours": {"Fe1": "10 Fe (4 at 2.50, 2 at 2.89 and 4 at 2.90 Å), 2 Co at 2.51 Å and 2 Ir at 2.51 Å", "Fe2": "2 Co at 2.47 Å, 9 Fe at 2.49 to 2.90 Å and 2 Ir at 2.54 Å", "Fe3": "10 Fe (8 at 2.49 to 2.53 and 2 at 2.89 Å), 2 Ir at 2.89 Å and 2 Co at 2.91 Å", "Co": "12 Fe (4 at 2.47, 4 at 2.51 and 4 at 2.91 Å) and 2 Ir at 2.89 Å", "Ir": "12 Fe (4 at 2.51, 4 at 2.54 and 4 at 2.89 Å) and 2 Co at 2.89 Å"}, "lowest_mixture_of_other_formulas": [{"formula": "Fe13Ir3", "space_group": "P4/mmm", "share_of_atoms": 0.667, "formation_energy_eV_per_atom": -0.133, "structure_is_by_analogy": true}, {"formula": "Fe5Co3", "space_group": "Im-3m", "share_of_atoms": 0.333, "formation_energy_eV_per_atom": -0.182, "structure_is_from": "the Materials Project"}], "energy_above_that_mixture_meV_per_atom": 4}, "run_times": {"relaxation_and_ground_state": ["The learned potential PET-OMat, first guess at the structure, which DFT may not use (8 atoms): 11 s on 4 vCPUs (AMD EPYC).", "r²SCAN single point, 12 runs (8 atoms): from 9 s (90 k-points, spin-polarised) to 24 s (360 k-points, spin-polarised, light settings) on 4 vCPUs (AMD EPYC), summing to 3.5 min.", "r²SCAN single point, 16 runs (spin-polarised): from 9 s to 35 s (both of those: 16 atoms, 180 k-points, light settings) on 16 vCPUs, summing to 4.7 min.", "r²SCAN relaxation, 4 runs (spin-polarised): from 14 s (8 atoms, 384 k-points, 4 steps) to 39 s (16 atoms, 240 k-points, 8 steps) on 16 vCPUs (AMD EPYC), summing to 98 s.", "r²SCAN single point with band energies (8 atoms, 864 k-points, bands at 352 k-points, spin-polarised): 21 s on 16 vCPUs (AMD EPYC).", "r²SCAN single point with density of states (8 atoms, 216 k-points, 1,728-point k-mesh for the density of states, spin-polarised): 17 s on 16 vCPUs (AMD EPYC).", "r²SCAN+SOC single point with density of states (8 atoms, 216 k-points, 1,728-point k-mesh for the density of states): 31 s on 16 vCPUs (AMD EPYC).", "Together these used 2.2 vCPU-hours."]}}